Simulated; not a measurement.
{"formula": "Rb3MnCl5", "space_group": "I4/mcm", "property": "altermagnetism and spin splitting", "method": {"name": "r²SCAN+U+rVV10 (U = 1.7 eV on Mn)", "program": "dft", "known_error": "Its classing of a given order agreed with a second analysis for all 137 antiferromagnets in our tests, so it is as sure as the calculated order and structure."}, "notes": ["The remaining notes are on the crystal's structure and ground state.", "In our tests on five chlorides and bromides, the gap in r²SCAN with a U was up to 1.5 eV too narrow.", "r²SCAN+U+rVV10 can choose the wrong magnetic order, or give one to a crystal that really has none."], "structure": {"cell": {"a": 8.614, "c": 14.517}, "sites": [["Rb", "4a", 0, 0, 0.25], ["Rb", "8h", 0.1569, 0.6569, 0], ["Mn", "4b", 0, 0.5, 0.25], ["Cl", "4c", 0, 0, 0], ["Cl", "16l", 0.1521, 0.6521, 0.3493]], "relaxed_in": "r²SCAN+U+rVV10 (U = 1.7 eV on Mn)", "starting_structure": "a calculated one from the Alexandria database"}, "values": {"is_altermagnet": false, "largest_spin_moment_within_a_sphere_μB": 4.3}, "ground_state": {"method": "r²SCAN+U+rVV10", "program": "dft", "energy_above_hull_meV_per_atom": 19, "magnetic_order": "antiferromagnetic"}, "notes_on_the_results": {"notes": ["In the calculated order, spins are opposed in all of the Mn–Mn pairs at 6.09 Å and in all at 7.26 Å. The real crystal's pattern can be another.", "It isn't an altermagnet, since an inversion takes one spin's atoms to the other's, which makes the two spins' bands the same at every k-point. None of the orders that were searched is one."]}}